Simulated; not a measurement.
{"formula": "Ba3Au2In9", "space_group": "Immm", "property": "optical response and colour of a metal", "method": {"name": "r²SCAN", "program": "dft", "known_error": "In our tests on 21 metals, its reflectance near 633 nm missed the measured one by 4 percentage points in the median, but by 19 to 28 in copper, TiN and AuAl₂, and in an earlier test by 38 in VN."}, "notes": ["The spectrum is that of independent particles, without local fields or spin–orbit coupling. The free electrons' damping isn't calculated, but taken as 0.1 eV. The transitions between bands are smeared by 0.1 eV, and their lifetimes, which would smooth peaks and dips, are left out.", "A reflectance is a flat surface's at normal incidence, and the colour is that of its mirror reflection in daylight. They and ε are means over polarisations. The film is free-standing and has that mean ε, and the sunlight is AM1.5G. The sphere is far smaller than the wavelength, and a value for a range is a mean over photon energy.", "The lowest plasmon is taken as the first energy at which ε₁ rises through zero with an ε₂ under 2, or under 5 if that zero is sharp. The strongest peak of energy loss can lie far higher. Over 8 eV ε₁ often grazes zero, so the plasmon can be many eV wide, and another zero could have counted. Its energy hasn't been tested against measurement."], "values": {"unscreened_plasma_energy_of_free_electrons_eV": 3.5, "least_unscreened_plasma_energy_over_polarisations_eV": 3.3, "polarisation_of_plasmon_and_onset": "along a", "lowest_plasmon_eV": 10.36, "interband_onset_eV": null, "reflectance_percent": {"450 nm": 63, "550 nm": 62, "633 nm": 62, "650 nm": 62}, "permittivity_at_633_nm": {"ε1": -6.4, "ε2": 25}, "interband_ε2": {"0.5 eV": 77, "0.75 eV": 60, "1 eV": 40, "1.25 eV": 33, "1.5 eV": 26, "2 eV": 24, "3 eV": 11, "5 eV": 4.3}, "plasmonic_quality_−ε1/ε2_at_633_nm": 0.26, "colour_CIELAB": {"L*": 83, "a*": 0, "b*": 0, "C*": 0}, "sunlight_absorbed_by_an_opaque_piece_percent": 36, "daylight_through_a_10_nm_film_percent": 20, "width_of_hyperbolic_range_eV": 0.0, "absorption_of_a_small_sphere_in_water_um2_per_um3": {"400 to 700 nm": 15, "700 to 1350 nm": 4.6}, "mean_interband_ε2_from_800_to_2500_nm": 46}, "structure": {"cell": {"a": 4.947, "b": 11.158, "c": 14.301}, "sites": [["Ba", "2a", 0, 0, 0], ["Ba", "4i", 0, 0, 0.3137], ["Au", "4h", 0, 0.218, 0.5], ["In", "2d", 0.5, 0, 0.5], ["In", "8l", 0, 0.2797, 0.133], ["In", "8l", 0, 0.366, 0.3383]], "relaxed_in": "r²SCAN", "starting_structure": "a calculated one from the Alexandria database"}, "ground_state": {"method": "r²SCAN", "program": "dft", "energy_above_hull_meV_per_atom": 84, "magnetic_order": "none"}, "notes_on_the_results": {"notes": ["The free electrons' plasma energy is 3.50 eV (3.8 along a, 3.3 along b and 3.4 along c). The plasmon is given for light polarised along a, where the crystal conducts best. That polarisation's ε₁ first rises through zero at 1.17 eV, but with an ε₂ of 24 that is too damped to count as a plasmon. The lowest zero that is sharp, or has little loss, is the plasmon at 10.36 eV.", "For light polarised along a, the ε₂ of the transitions between bands is already over 1 at 0.3 eV, the lowest energy that is looked at, so no onset is given. A clear window, in which it stays under 1 just above the plasmon, is looked for only where the plasmon lies under 5 eV.", "At 633 nm, depending on the polarisation, it reflects 63% along a, 60% along b and 65% along c, a contrast of 5 points.", "The absorption of a small sphere of it in water has no strong, clear peak between 0.5 and 5 eV, but rises to 124 μm² per μm³ by 5 eV. The sphere's plasmon needs ε₁ near −3.5 and a small ε₂.", "From 0.72 eV to 1.88 eV, ε₁ is negative for one polarisation and positive for another, and that is the widest of several such stretches. But to count as hyperbolic it has to be larger in size than ε₂ in both, and no such range is 0.05 eV wide. Within that stretch it comes nearest at 1.64 eV, where ε is 9.0 + 26i along a, −9.6 + 17i along b and −9.3 + 29i along c."]}, "run_times": {"this_property": ["r²SCAN single point with independent-particle optics (14 atoms, 160 k-points, 80-point k-mesh for the optics, 218 bands, k·p interpolation between the k-points): 5.4 min on 4 vCPUs (Intel Xeon)."]}}